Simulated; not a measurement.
{"series": "The residual resistivity of W5Si3 (W5Si3 type) as it loses its order", "what_changes": "the long-range chemical order, and lastly the lattice", "about": "These values are gathered from the members' own records, and the series may have further members that aren't given here. A pair of members is compared in the methods that have both. The methods disagree on it if two put it in opposite orders, each by more than any stated margin, and it's otherwise too close to tell if one is within that margin. Signs are counted likewise. A percentage is null where the mean size is within the margin. Agreement between methods doesn't show that they're right.", "quantities": [{"quantity": "the residual resistivity, in µΩ·cm", "methods_and_checks": [{"for": ["an order of 0.76"], "about": "The Kubo–Greenwood formula on plane-wave DFT in VASP, with our own extrapolation from an added scattering rate η to none, in three random supercells of about 200 sites, with their atoms at rest after relaxations by a learned potential and then PBEsol. The cells' scatter leaves a value unsure by several per cent or more, in all the methods alike, so close members' order is unsure. We didn't calculate whether a crystal would hold so much disorder. We compared about 680 of our results with about 3 defects for each 100 sites, in PBEsol, with the dilute limit by another method and program, which they needn't match exactly. In hosts with ample carriers, about 530 defects with no spin gave a median of 0.99 times that limit, with four fifths between 0.78 and 1.22 times, and all between 0.3 and 2.5. Another 70 weak scatterers, whose limit is under 5 µΩ·cm, gave 0.8 to 2.3 times, and 34 that were run with spin 0.2 to 1.9. In semimetals and other hosts with few carriers, 46 gave 0.1 to 3.3 times. That leaves out the cases that we call unresolved and ten whose guests lay in another place, and no larger amount was compared. The functionals share these errors, so their spread is no bound on them. This method narrowly passed its lab check on crystals. r²SCAN (or PBEsol, for three with moments) was off by a factor of 1.32 on average, where our limit for passing is 1.35, against the measured residual resistivities of 21 crystals with 2 to 26% of vacancies or solutes. It gave 0.6 to 1.3 times the measured value, but 3.5 times for one nitride whose perfect crystal is unstable. It put in the right order all ten pairs that differ only in amount, and whose measured values differ by over 20%. None had interstitials or exchanged atoms, and none was of NiAl, TiN, Ru, Mo, Rh or Ir."}, {"for": ["amorphous"], "about": "The Kubo–Greenwood formula on plane-wave DFT in VASP, with our own extrapolation from an added scattering rate η to none, in three glasses of about 140 atoms that a learned potential quenched, with their atoms at rest after relaxations by a learned potential and then PBEsol. The cells' scatter leaves a value unsure by several per cent or more, in all the methods alike, so close members' order is unsure. We haven't tested the size of the glass's cell, or the speed of its quench. This method missed its lab check on glasses. r²SCAN (or PBEsol, for one with moments) was off by a factor of 1.5 on average, where our limit for passing is 1.35, against the measured resistivities of 14 amorphous alloys of transition metals with Si, Al or N. It was too low for 12 of them, and sevenfold too low for the richest in Si. It also put two of Ti with Si in the wrong order, among three pairs that differ only in composition. All were of two elements, only one had N, and none had Cu, Ru, Rh, Ir, B, C, O or two transition metals."}], "members": [{"member": "an order of 0.76", "note": "The perfect crystal should give zero, but gives 14 µΩ·cm in r²SCAN, 14 µΩ·cm in PBEsol and 14 µΩ·cm in LDA, as the fit can take low transitions between a crystal's own bands for scattering. But these cells' spectrum in PBEsol is flat on average up to 0.3 eV, and each method's value is within 10% of what its lowest 0.05 eV gives with no fit, so the fit probably doesn't err so here. Spin–orbit coupling, which these values lack, raised the resistivity of a lone defect of their sort by 32% in our other runs.", "r²SCAN": 152.0, "PBEsol": 147.0, "LDA": 146.0}, {"member": "amorphous", "r²SCAN": 172.0, "PBEsol": 165.0, "LDA": 164.0}], "agreement": {"margin": 2.0, "all methods": {"on_each_member's_sign": {"agree": 2, "disagree": 0}, "on_each_pair's_order": {"agree": 1, "disagree": 0}}, "PBEsol against r²SCAN": {"on_each_member's_sign": {"agree": 2, "disagree": 0}, "on_each_pair's_order": {"agree": 1, "disagree": 0}, "mean_difference": -6.0, "mean_absolute_difference_as_percent_of_the_mean_size": 3.7, "mean_absolute_difference_in_changes_between_members_as_percent_of_their_mean_size": 10.0}, "LDA against r²SCAN": {"on_each_member's_sign": {"agree": 2, "disagree": 0}, "on_each_pair's_order": {"agree": 1, "disagree": 0}, "mean_difference": -7.0, "mean_absolute_difference_as_percent_of_the_mean_size": 4.3, "mean_absolute_difference_in_changes_between_members_as_percent_of_their_mean_size": 10.0}}}]}